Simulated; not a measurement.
{"formula": "Tl3AgMo2O8", "space_group": "P-3m1", "property": "relaxed structure and formation energy", "method": {"name": "r²SCAN", "program": "our DFT code", "known_error": "On oxides and halides in our tests, it missed measured formation enthalpies by 0.07 eV per atom and volumes by 1% on average. Its competing phases and elements may have used any of our builds. Put on one zero, their energies agreed within 0.13 meV per atom in nine of ten, but about one magnetic run in fifty ended in another state."}, "notes": ["A learned potential took the relaxation's first steps, and DFT finished it. No distortion of lower symmetry was looked for, except any that an order of spins or orbitals brings, so the crystal may be unstable against one.", "The values with spin–orbit coupling rest on a further run, with no atom moved. All the others leave it out. In our tests on six compounds, our DFT code and VASP differed by 0.01 eV per atom on average in the coupling's effect on the formation energy.", "The hull is built from a list of measured and predicted phases of these elements, in the same method. Most of those were relaxed by a learned potential and then loosely by DFT, which in a few left the potential's cell as it was.", "In our tests the cohesive energies of 22 transition metals missed by 0.4 eV per atom on average, and a compound carries its elements' errors in proportion.", "Without spin–orbit coupling, which lowers free atoms of Tl, Pb, Bi and Po, the cohesive energy is too high.", "A label such as Tl1 counts that element's sites, in the structure's order.", "The formation energy is relative to hcp Tl, fcc Ag, bcc Mo and O₂ molecules.", "Our list of phases has no other structure of this formula, so none was compared.", "r²SCAN puts Cu's and Ag's filled d levels too high, so such a compound's gap is typically 0.8 to 1.5 eV too narrow, and can close.", "With spin–orbit coupling a gap in r²SCAN is usually too narrow, so it needn't be nearer the real one than the gap without."], "values": {"formation_energy_eV_per_atom": -1.587, "energy_above_hull_meV_per_atom": 0, "cohesive_energy_eV_per_atom": 4.67, "band_gap_eV": 3.45, "gap_is_direct": false, "least_direct_gap_eV": 3.58, "density_g_per_cm3": 6.97, "volume_Å3_per_atom": 17.72, "magnetic_order": "none", "formation_energy_with_spin_orbit_eV_per_atom": -1.546, "band_gap_with_spin_orbit_eV": 3.28, "least_direct_gap_with_spin_orbit_eV": 3.37, "dimensions_of_bonding": 3, "is_polar": false, "nearest_neighbours_Å": {"Mo–O": 1.77, "Ag–O": 2.49, "Tl–O": 2.51}, "neighbours": {"Tl1": "6 O at 2.88 Å", "Tl2": "1 O at 2.51 Å [6 more O at 3.05 Å]", "Ag": "6 O at 2.49 Å [AgO₆ octahedron, angles 79 to 101°]", "Mo": "4 O (1 at 1.77 and 3 at 1.78 Å) [MoO₄ tetrahedron]", "O1": "1 Mo at 1.77 Å and 1 Tl at 2.51 Å (Mo–O–Tl 180°)", "O2": "1 Mo at 1.78 Å, 1 Ag at 2.49 Å (Mo–O–Ag 157°) and 1 Tl at 2.88 Å"}, "shortest_distances_of_other_pairs_Å": {"Tl–Mo": 3.57, "Tl–Ag": 3.71}, "lowest_mixture_of_other_formulas": [{"formula": "Tl2MoO4", "space_group": "C2", "share_of_atoms": 0.75, "formation_energy_eV_per_atom": -1.676, "structure_is_from": "the Materials Project"}, {"formula": "Ag2MoO4", "space_group": "Fd-3m", "share_of_atoms": 0.25, "formation_energy_eV_per_atom": -1.314, "structure_is_from": "the Materials Project"}], "energy_above_that_mixture_meV_per_atom": -2}, "structure": {"cell": {"a": 6.043, "c": 7.843}, "sites": [["Tl", "1a", 0, 0, 0], ["Tl", "2d", "1/3", "2/3", 0.3398], ["Ag", "1b", 0, 0, 0.5], ["Mo", "2d", "1/3", "2/3", 0.7948], ["O", "2d", "1/3", "2/3", 0.0198], ["O", "6i", 0.1743, 0.8257, 0.7161]], "relaxed_in": "r²SCAN", "before_relaxation": {"source": "a calculated one from the Alexandria database", "space_group": "P-3m1", "cell": {"a": 6.208, "c": 7.96}, "sites": [["Tl", "1a", 0, 0, 0], ["Tl", "2d", "1/3", "2/3", 0.3339], ["Ag", "1b", 0, 0, 0.5], ["Mo", "2d", "1/3", "2/3", 0.7906], ["O", "2d", "1/3", "2/3", 0.0158], ["O", "6i", 0.1754, 0.8246, 0.713]]}}, "notes_on_the_results": {"notes": ["Through its 6 O, Tl1 shares faces with 2 Ag, and corners with 6 Mo. Through its 1 O, Tl2 shares a corner with 1 Mo. Through its 6 O, Ag shares faces with 2 Tl, and corners with 6 Mo. Through its 4 O, Mo shares corners with 4 Tl and 3 Ag.", "No moments survive from a start with parallel spins.", "The band gap is indirect, from Γ to H. The least direct gap lies at H."]}, "run_times": {"relaxation_and_ground_state": ["The learned potential PET-MAD, first guess at the structure, which DFT may not use (14 atoms): 12 s on 4 vCPUs (Intel Xeon).", "Our DFT code, r²SCAN single point, 2 runs (14 atoms, 36 k-points): 6 s and 11 s (spin-polarised) on 4 vCPUs (Intel Xeon).", "Our DFT code, r²SCAN relaxation (14 atoms, 36 k-points, 7 steps): 15 s on 4 vCPUs (Intel Xeon).", "Our DFT code, r²SCAN relaxation (14 atoms, 144 k-points, 2 steps): 6 s on 16 vCPUs (Intel Xeon).", "Our DFT code, r²SCAN single point with band energies, 2 runs (14 atoms, 36 k-points): 8 s (bands at 19 k-points) and 11 s (bands at 39 k-points) on 4 vCPUs (Intel Xeon).", "Our DFT code, r²SCAN+SOC single point with band energies, 2 runs (14 atoms, 36 k-points): 6 s (bands at 9 k-points) and 10 s (with a search for the band edges over many further k-points) on 16 vCPUs (Intel Xeon).", "Together these used 10 vCPU-minutes."]}}